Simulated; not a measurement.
{"formula": "Sc3BBi", "space_group": "Cmmm", "property": "electric field gradients and quadrupole couplings", "method": {"name": "r²SCAN", "program": "dft", "known_error": "In our tests on 74 crystals, none a known magnet or with a U, 83 quadrupole couplings lay typically 10% from the measured ones, but small ones can be far off, and in four salts with nearly degenerate d orbitals Fe's Mössbauer splittings were mostly 1.6 to 3 times too large."}, "notes": ["The gradients are for atoms at rest. Vzz is the tensor's principal value of largest size. A coupling is the size of eQVzz/h, for the isotope's tabulated quadrupole moment Q (Stone, IAEA, INDC(NDS)-0833, 2021, and for Bi arXiv:2503.19488). A site's number counts its element's sites in the structure's order. The gradients are calculated with harder PAW data than usual, which can change the gradients at elements other than Bi by about a tenth.", "Spin–orbit coupling is left out, which can move the gradients at and beside Bi. In our tests it moved some heavy elements' by next to nothing, and Bi's in Bi₂Se₃ by over half.", "The gradients are those of the magnetic state, whose order, uneven filling of the orbitals or slight distortion can give a site a gradient or an asymmetry that the structure's symmetry forbids. Where it makes a site's atoms differ, the largest is given. An NQR line leaves out the hyperfine field of that order, which would split it."], "caution": "Some of these results are doubtful; see the notes after them.", "structure": {"cell": {"a": 6.533, "b": 13.815, "c": 4.641}, "sites": [["Sc", "4e", 0.25, 0.25, 0], ["Sc", "4g", 0.2416, 0, 0], ["Sc", "4j", 0, 0.1296, 0.5], ["B", "4i", 0, 0.1268, 0], ["Bi", "4j", 0, 0.3631, 0.5]], "relaxed_in": "r²SCAN", "starting_structure": "a calculated one from the Alexandria database"}, "values": {"sites": {"Sc1": {"Vzz_1e21_V_per_m2": -12.2, "asymmetry": 0.08, "isotope": "45Sc", "quadrupole_coupling_size_MHz": 64.8, "highest_NQR_line_MHz": 13.9}, "Sc2": {"Vzz_1e21_V_per_m2": 4.62, "asymmetry": 0.67, "isotope": "45Sc", "quadrupole_coupling_size_MHz": 24.6, "highest_NQR_line_MHz": 5.02}, "Sc3": {"Vzz_1e21_V_per_m2": -11.7, "asymmetry": 0.23, "isotope": "45Sc", "quadrupole_coupling_size_MHz": 62.3, "highest_NQR_line_MHz": 13.3}, "B": {"Vzz_1e21_V_per_m2": -0.07, "asymmetry": 0.27, "isotope": "11B", "quadrupole_coupling_size_MHz": 0.07, "highest_NQR_line_MHz": 0.035}, "Bi": {"Vzz_1e21_V_per_m2": 3.86, "asymmetry": 0.49, "Vzz_axis": "along c", "isotope": "209Bi", "quadrupole_coupling_size_MHz": 39.4, "highest_NQR_line_MHz": 6.43}}}, "ground_state": {"method": "r²SCAN", "program": "dft", "energy_above_hull_meV_per_atom": 78, "magnetic_order": "ferromagnetic", "kind_of_order_is_decided_in_this_method": false}, "notes_on_the_results": {"notes": ["By Löwdin's projections, Bi's p orbital along the axis of Vzz holds 1.34 electrons, and the two across it 1.33 each on average. These counts move charge from anions to cations, so they compare only between sites with like neighbours, and to about 0.03 electron. In our tests an imbalance of under 0.2 electron followed the gradient poorly.", "At Sc1, Sc2, Sc3 and B, a coarser mesh of k-points may change the gradient by up to a quarter, or by 0.04 × 10²¹ V/m² where it is small.", "The remaining notes are on the crystal's structure and ground state.", "The magnetic order is undecided, since a rougher run with opposed spins, which are slight within the atomic spheres, ended near or below parallel spins and wasn't followed up. DFT often gives a metal weak moments that the real one lacks, so this one's may not be real."]}, "run_times": {"this_property": ["r²SCAN single point with electric field gradients, 2 runs (10 atoms, spin-polarised, 800 eV cutoff): 1.8 min (960 k-points) and 3.3 min (2,000 k-points) on 16 vCPUs.", "r²SCAN single point (10 atoms, 432 k-points, spin-polarised): 56 s on 16 vCPUs (Intel Xeon).", "Together these used 96 vCPU-minutes."]}}